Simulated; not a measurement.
{"formula": "La8Au2Al", "space_group": "Imm2", "property": "Bader charges", "method": {"name": "r²SCAN, with Bader's analysis of the density", "program": "our DFT code", "known_error": "In our tests on over 100 crystals, our DFT code's and VASP's mean charges of an element differed by 0.01 e in the median, and by about 0.3 e at most, in perchlorates, where our DFT code's match a calculation with all the electrons."}, "notes": ["Sites are numbered by element in the order of the structure's list, and are given only where an element's atoms differ by 0.05 e or more.", "A Bader charge is not an oxidation state: in a salt it's usually smaller, and in an alloy it also counts how the atoms share the space.", "Our own script averages the atoms' charges, and gives any maximum of the density on a bond between two like atoms of a non-metal or metalloid to those atoms.", "Electrons between the atoms, as in an electride, count as an atom's unless the density has a maximum there.", "The values leave out spin–orbit coupling."], "structure": {"cell": {"a": 5.367, "b": 18.519, "c": 6.983}, "sites": [["La", "2a", 0, 0, 0], ["La", "2b", 0, 0.5, 0.2428], ["La", "4d", 0, 0.1679, 0.6174], ["La", "4d", 0, 0.2157, 0.0649], ["La", "4d", 0, 0.4024, 0.7798], ["Au", "4d", 0, 0.342, 0.3663], ["Al", "2a", 0, 0, 0.4641]], "relaxed_in": "r²SCAN", "starting_structure": "a calculated one from the Alexandria database"}, "values": {"mean_charges_e": {"La": 0.74, "Au": -2.1, "Al": -1.75}, "charges_of_unlike_sites_e": {"La1": 0.59, "La2": 0.85, "La3": 0.8, "La4": 0.68, "La5": 0.78}, "mean_basin_volumes_Å3": {"La": 29.8, "Au": 36.1, "Al": 36.9}}, "ground_state": {"method": "r²SCAN", "program": "our DFT code", "energy_above_hull_meV_per_atom": 47, "magnetic_order": "none"}, "notes_on_the_results": {"notes": ["The remaining notes are on the crystal's structure and ground state.", "The crystal's relaxation began in space group Cm with 11 atoms in the primitive cell, and ended within 0.03 Å of the higher symmetry of space group Imm2."]}, "run_times": {"this_property": ["Our DFT code, r²SCAN single point with Bader charges (11 atoms, 243 k-points): 29 s on 16 vCPUs (AMD EPYC)."]}}